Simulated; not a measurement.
{"title": "SiH₂Cl₂(g) → SiH₂Cl* + Cl*, at the two atoms of one dimer (bare Ge and bare Ga) on otherwise H-covered Ge(001)-2×1", "sort": "dissociative adsorption", "process": "epitaxy on Ge from the vapour, or its doping, pretreatment or contamination", "equation": "SiH₂Cl₂(g) → SiH₂Cl* + Cl*", "surface": "H-covered Ge(001)-2×1: rows of dimers, eight to a cell. Each dangling bond bears H, except at the reacting site. The site is the two atoms of one dimer (Ge and Ga), which are bare. What it costs to uncover a site isn't counted. In the equation, * marks a group on the surface.", "molecules": ["dichlorosilane"], "series": [{"series": "dissociative adsorption, as the site's atoms change (reaction: SiH₂Cl₂(g) → SiH₂Cl* + Cl*; crystal: Ge; face: (001)-2×1; cover of the other sites: H; site: the two atoms of one dimer)", "what_changes": "the site's atoms", "here": "at the two atoms of one dimer (bare Ge and bare Ga)"}, {"series": "dissociative adsorption, as the reaction changes (crystal: Ge; face: (001)-2×1; cover of the other sites: H; at the two atoms of one dimer (bare Ge and bare Ga))", "what_changes": "the reaction", "here": "SiH₂Cl₂(g) → SiH₂Cl* + Cl*"}], "method": {"slab": "The slab has 7 atomic layers, and was built at the bulk's r²SCAN+rVV10 lattice constants. Its lowest two layers are held, as is the underside's ending of H. The top's reconstruction and cover were chosen, and weren't tested against others. For this record DFT relaxed all but the 64 held atoms of the slab's 158 (GaGe₁₁₁H₄₆), in a periodic cell of 16.00 by 16.00 Å at 90° (2.56 nm²) that is 27.5 Å high.", "dft": "Plane-wave PAW DFT in our DFT code, with a cutoff of 510 eV (around which the plane waves fade out), the single k-point (0.25, 0.25), Gaussian smearing of 0.02 eV and a dipole correction. Each gas is one molecule in a box, at the same cutoff. Structures were converged on r²SCAN+rVV10's own forces, to 0.03 eV/Å unless a doubt says otherwise, by our optimiser, in which a learned potential only chooses the next point. Each energy is then a single point with a search for lower electronic states, magnetic ones included. The values in HSE06-D3(BJ), rev-vdW-DF2 and RPBE are such single points on r²SCAN+rVV10's structures, and not those methods' own minima or saddles. RPBE has no dispersion term, so can put a state that dispersion binds, as it does a large adsorbed molecule, far too high.", "search": "Paths were searched with the potential PET-MAD (PET-MAD-S 1.6, learned from r²SCAN without spin), with D3(BJ) added. From 2 choices of reacting atoms it relaxed 112 poses with the bonds half made, tried to climb from 17 of them to saddles, and drove the bonds from 10 other starts, and found 7 paths, repeats included. The choices were of these sorts: SiH₂Cl goes to the Ge atom and Cl to the Ga atom; SiH₂Cl goes to the Ga atom and Cl to the Ge atom. 2 of the lowest paths were then tried in DFT. The record gives one that runs downhill from the gas if there is one, and otherwise the lowest, preferring those without side reactions. Each saddle has a negative curvature in DFT, and was followed down on both sides. A lower path, or another reaction altogether, may exist. Any barrier between the gas and the path's start wasn't searched for in DFT.", "clusters": "A value “on a cluster” is the slab's in HSE06-D3(BJ), plus the named method's less HSE06-D3(BJ)'s on H14Cl2GaGe8Si, which is cut from each structure around the reacting atoms, with H on its 12 cut bonds. A gas is its own cluster. Those runs are our DFT code's, all-electron and scalar-relativistic, with the functionals in x2c-TZVPPall with added diffuse functions, and with no counterpoise correction. Whatever the cluster leaves out, such as most of a molecule's binding by dispersion, stays the hybrid's. As a test of the cut, the change from r²SCAN+rVV10 to HSE06-D3(BJ) in the barrier differs by 0.05 eV between cluster and slab, or 10% of that value.", "zero_point_terms": "They are harmonic, from the vibrations of 11 atoms at and around the reacting bonds, with all the others held. Each is for r²SCAN+rVV10's own states, and needn't suit a method whose value is between others.", "warnings": "The optimiser's points go through the program's interface for dynamics, which can warn of a trajectory's energy whenever the search jumps to an unrelated structure. A real change of electronic state at a given structure shows against its single point, and is then listed as a doubt."}, "known_errors": ["This sort of step missed our check against measurements. Against 3 measured activation energies of hydrides' and HCl's sticking on Si(001) and Ge(001), with zero-point terms added and the lowest of our mechanisms for each, r²SCAN+rVV10 was off by 0.33 eV on average (98% of their mean size), and too low in each. On the same structures the error was 0.26 eV (77%) in HSE06-D3(BJ), 0.21 eV (62%) in rev-vdW-DF2, 0.19 eV (57%) in RPBE. An apparent activation energy of sticking is only a rough measure of the saddle's energy from the gas.", "In 94 random steps of this kind, a second search with two to four times the tries found a path more than 0.1 eV lower, or one with no barrier, in 6, where barriers averaged 1.0 eV. Six slower ones hadn't ended, and neither search can find a mechanism that wasn't among its routes.", "On our structures, mostly of non-metals, VASP's single points repeated 133 of r²SCAN+rVV10's barriers to 0.008 eV on average (1% of their mean size), and 159 reaction energies to 0.012 eV (1%). A finer k-mesh moved such values by under 0.01 eV on average (under 1%), and by 0.17 eV at most.", "Energies are electronic ones, extrapolated to no smearing, with no zero-point, thermal or entropy terms and no spin–orbit coupling. They hold for this slab and coverage, and the slab's size wasn't varied for this case."], "reacting_bonds": {"site_and_mechanism": "SiH₂Cl goes to the Ge atom and Cl to the Ga atom", "bonds_to_form": ["Si159–Ge11", "Cl160–Ga12"], "bonds_to_break": ["Si159–Cl160"]}, "outcome": "One saddle was found on the path.", "values": [{"quantity": "barrier", "definition": "The energy of the saddle less that of the adsorbed complex. The path itself starts 0.07 eV above the latter, and no barrier between those two was calculated.", "eV": {"r²SCAN+rVV10": 0.55, "HSE06-D3(BJ)": 0.62, "rev-vdW-DF2": 0.51, "RPBE": 0.33, "ωB97M-V on a cluster": 0.79}, "agreement": "The slab's 3 methods with dispersion span 0.11 eV, or 20% of r²SCAN+rVV10's value.", "zero_point_term_to_add_eV": {"r²SCAN+rVV10": -0.02}}, {"quantity": "saddle's energy from the gas", "definition": "The energy of the saddle less that of the reactants apart. It's negative where the saddle lies below the gas's level.", "eV": {"r²SCAN+rVV10": 0.04, "HSE06-D3(BJ)": -0.07, "rev-vdW-DF2": 0.08, "RPBE": 0.69, "ωB97M-V on a cluster": 0.13}, "agreement": "The slab's 3 methods with dispersion disagree on the sign, and span 0.15 eV. RPBE, without dispersion, has the same sign as r²SCAN+rVV10.", "zero_point_term_to_add_eV": {"r²SCAN+rVV10": 0.0}}, {"quantity": "reverse barrier", "definition": "The energy of the saddle less that of the path's end.", "eV": {"r²SCAN+rVV10": 1.23, "HSE06-D3(BJ)": 1.2, "rev-vdW-DF2": 1.25, "RPBE": 1.27, "ωB97M-V on a cluster": null}, "agreement": "The slab's 3 methods with dispersion span 0.05 eV, or 4% of r²SCAN+rVV10's value.", "zero_point_term_to_add_eV": {"r²SCAN+rVV10": 0.01}}, {"quantity": "largest rise", "definition": "Each method's own largest rise from one state to a later one, between the reactants and the products, among the states that it calculated. In r²SCAN+rVV10 it's from the adsorbed complex to the saddle.", "eV": {"r²SCAN+rVV10": 0.55, "HSE06-D3(BJ)": 0.62, "rev-vdW-DF2": 0.51, "RPBE": 0.69, "ωB97M-V on a cluster": 0.79}, "agreement": "The slab's 3 methods with dispersion span 0.11 eV, or 20% of r²SCAN+rVV10's value.", "zero_point_term_to_add_eV": {"r²SCAN+rVV10": -0.02}}, {"quantity": "adsorption energy", "definition": "The energy of the adsorbed complex less that of the reactants apart. It's negative where the gas binds, before it reacts. Only places near the reacting sites were searched.", "eV": {"r²SCAN+rVV10": -0.51, "HSE06-D3(BJ)": -0.69, "rev-vdW-DF2": -0.43, "RPBE": 0.36, "ωB97M-V on a cluster": -0.66}, "agreement": "The slab's 3 methods with dispersion agree on the sign, and span 0.26 eV, or 51% of r²SCAN+rVV10's value. RPBE, without dispersion, has the opposite sign to r²SCAN+rVV10.", "zero_point_term_to_add_eV": {"r²SCAN+rVV10": 0.02}}, {"quantity": "reaction energy", "definition": "The energy of the path's end less that of the reactants apart. It's negative where the step releases energy. The product is the minimum in which this path ends, and may not be the lowest.", "eV": {"r²SCAN+rVV10": -1.19, "HSE06-D3(BJ)": -1.27, "rev-vdW-DF2": -1.16, "RPBE": -0.58, "ωB97M-V on a cluster": null}, "agreement": "The slab's 3 methods with dispersion agree on the sign, and span 0.11 eV, or 9% of r²SCAN+rVV10's value. RPBE, without dispersion, has the same sign as r²SCAN+rVV10.", "zero_point_term_to_add_eV": {"r²SCAN+rVV10": -0.01}}], "rate_constants": {"about": "log₁₀ of rates in s⁻¹ over one saddle at one site, by harmonic transition-state theory. Each takes its method's energies, and r²SCAN+rVV10's quantum vibrations of the atoms that the zero-point terms cover, with those under 50 cm⁻¹ raised to that. The spread is that of the methods with dispersion. It isn't the whole error, since tunnelling, other paths, anharmonic motion and the other atoms' entropy are left out. None is given where a barrier is too low for the theory, or from a molecule that the method binds by under 3kT. They haven't been checked against measurements, and aren't rates of growth or etching.", "tables": [{"of": "From the gas over the saddle. It's for a free site and an ideal gas at 1 Torr, and holds while adsorbed molecules mostly desorb again. None is given where they would mostly fill the site.", "rates": [{"celsius": 300, "log10_per_second": {"r²SCAN+rVV10": 0.4, "HSE06-D3(BJ)": 1.4, "rev-vdW-DF2": 0.1, "RPBE": -5.3, "ωB97M-V on a cluster": -0.3}, "spread_in_decades": 1.7}, {"celsius": 400, "log10_per_second": {"r²SCAN+rVV10": 0.6, "HSE06-D3(BJ)": 1.4, "rev-vdW-DF2": 0.3, "RPBE": -4.3, "ωB97M-V on a cluster": -0.1}, "spread_in_decades": 1.5}, {"celsius": 500, "log10_per_second": {"r²SCAN+rVV10": 0.8, "HSE06-D3(BJ)": 1.5, "rev-vdW-DF2": 0.5, "RPBE": -3.5, "ωB97M-V on a cluster": 0.2}, "spread_in_decades": 1.3}]}, {"of": "From the adsorbed complex over the saddle. The molecule can desorb instead, so this doesn't rank gases by how readily they react.", "rates": [{"celsius": 300, "log10_per_second": {"r²SCAN+rVV10": 7.6, "HSE06-D3(BJ)": 7.0, "rev-vdW-DF2": 8.0, "RPBE": null, "ωB97M-V on a cluster": 5.5}, "spread_in_decades": 2.5}, {"celsius": 400, "log10_per_second": {"r²SCAN+rVV10": 8.3, "HSE06-D3(BJ)": 7.8, "rev-vdW-DF2": 8.6, "RPBE": null, "ωB97M-V on a cluster": 6.5}, "spread_in_decades": 2.1}, {"celsius": 500, "log10_per_second": {"r²SCAN+rVV10": 8.8, "HSE06-D3(BJ)": 8.4, "rev-vdW-DF2": 9.1, "RPBE": null, "ωB97M-V on a cluster": 7.3}, "spread_in_decades": 1.8}]}, {"of": "Backwards from the path's end over the saddle.", "rates": [{"celsius": 300, "log10_per_second": {"r²SCAN+rVV10": 1.0, "HSE06-D3(BJ)": 1.2, "rev-vdW-DF2": 0.8, "RPBE": 0.6}, "spread_in_decades": 0.4}, {"celsius": 400, "log10_per_second": {"r²SCAN+rVV10": 2.6, "HSE06-D3(BJ)": 2.8, "rev-vdW-DF2": 2.4, "RPBE": 2.3}, "spread_in_decades": 0.4}, {"celsius": 500, "log10_per_second": {"r²SCAN+rVV10": 3.8, "HSE06-D3(BJ)": 4.0, "rev-vdW-DF2": 3.7, "RPBE": 3.5}, "spread_in_decades": 0.3}]}]}, "notes": ["HSE06-D3(BJ)'s values, and those on a cluster that build on them, are less sure, since the program warned of the path's end (gap may close).", "ωB97M-V on a cluster gave no energy for the path's end. A closed shell or a doublet on the cluster can't stand for the slab's spin."], "states": {"about": "All of these are r²SCAN+rVV10's, unless a key names another method. An atom's number is its place in the cell, and a bonded neighbour is any atom within about 1.3 times the sum of the covalent radii, which at a saddle can be a mere contact. Energies count from the surface before the step, with any arriving gas far away. An imaginary wavenumber is from DFT's curvature along a direction that the optimiser's model gave, so its size is a lower limit. Stiff vibrations are the harmonic ones above 1300 cm⁻¹, of the atoms around the reacting bonds alone. Bader's charges are left out where their basins were doubtful, and on a slab with covalent bonds between like atoms, where their signs can mislead. Löwdin's are on another scale, and are too positive by the electrons that their orbitals miss, as their mean shows. Atoms' moments are Hirshfeld's. A slab's gap and edges are those of the whole thin slab at its k-points, surface states and underside included, so they aren't the material's own. Those points omit Γ, so they can overstate even the slab's gap, and serve only to compare states. Where a molecule has no bound empty level, its LUMO is a state of its box. The dipole is the whole cell's, and is positive where its positive end is on top.", "in_order": [{"state": "the surface before the step", "is": "a minimum", "bonded_neighbours_Å": {"Ge11": "Ge27 2.45, Ge23 2.45, Ga12 2.48", "Ga12": "Ge28 2.41, Ge24 2.41, Ge11 2.48"}, "loewdin_charges_e": {"Ge11": -0.02, "Ga12": 0.13, "mean of all atoms": 0.03}, "moments_muB": {"cell": 1.0, "Ge11": 0.53}, "gap_eV": {"r²SCAN+rVV10": 0.83, "HSE06-D3(BJ)": 1.15}, "band_edges_from_the_vacuum_eV": {"r²SCAN+rVV10": {"highest_filled": -4.98, "lowest_empty": -4.15}, "HSE06-D3(BJ)": {"highest_filled": -5.12, "lowest_empty": -3.97}}, "dipole_e_Å": 0.23}, {"state": "the arriving gas", "is": "a molecule of SiH₂Cl₂", "lengths_Å": {"Si159–Cl160": 2.04}, "stiff_vibrations_per_cm": [2268, 2280], "bonded_neighbours_Å": {"Si159": "H162 1.47, H163 1.47, Cl160 2.04, Cl161 2.04", "Cl160": "Si159 2.04"}, "loewdin_charges_e": {"Si159": 0.97, "Cl160": -0.24, "mean of all atoms": 0.07}, "homo_lumo_gap_eV": {"r²SCAN+rVV10": 7.38, "HSE06-D3(BJ)": 8.03}}, {"state": "the adsorbed complex", "is": "a minimum off the path, the lowest that was found with the gas whole, which may lie at another site", "energy_eV": -0.51, "lengths_Å": {"Si159–Cl160": 2.08, "Cl160–Ga12": 2.74, "Si159–Ga12": 3.54}, "stiff_vibrations_per_cm": [2263, 2294], "bonded_neighbours_Å": {"Ga12": "Ge28 2.42, Ge24 2.43, Ge11 2.48, Cl160 2.74", "Si159": "H163 1.47, H162 1.47, Cl161 2.03, Cl160 2.08", "Cl160": "Si159 2.08, Ga12 2.74"}, "loewdin_charges_e": {"Ga12": 0.06, "Si159": 0.92, "Cl160": -0.14, "mean of all atoms": 0.03}, "moments_muB": {"cell": 1.0, "Ge11": 0.54}, "gap_eV": {"r²SCAN+rVV10": 0.85, "HSE06-D3(BJ)": 1.18}, "dipole_e_Å": 0.38}, {"state": "the path's start", "is": "a minimum", "energy_eV": -0.44, "lengths_Å": {"Si159–Ge11": 3.93, "Cl160–Ga12": 2.79, "Si159–Cl160": 2.07}}, {"state": "the saddle", "is": "a saddle", "energy_eV": 0.04, "lengths_Å": {"Si159–Ge11": 2.76, "Cl160–Ga12": 2.48, "Si159–Cl160": 2.23}, "angles_deg": {"Cl160–Si159–Ge11": 86, "Si159–Cl160–Ga12": 99}, "imaginary_wavenumber_per_cm": 101, "stiff_vibrations_per_cm": [2208, 2224], "bonded_neighbours_Å": {"Ge11": "Ge23 2.43, Ge27 2.43, Ga12 2.51, Si159 2.76", "Ga12": "Ge24 2.41, Ge28 2.41, Ge11 2.51, Cl160 2.48", "Si159": "H162 1.48, H163 1.48, Cl161 2.11, Cl160 2.23, Ge11 2.76", "Cl160": "Si159 2.23, Ga12 2.48"}, "loewdin_charges_e": {"Ge11": 0.0, "Ga12": 0.1, "Si159": 0.79, "Cl160": -0.15, "mean of all atoms": 0.03}, "moments_muB": {"cell": 1.0, "Ge11": 0.3, "Si159": 0.14, "Cl161": 0.12}, "gap_eV": {"r²SCAN+rVV10": 0.65, "HSE06-D3(BJ)": 0.96}, "dipole_e_Å": 0.15}, {"state": "the path's end", "is": "a minimum", "energy_eV": -1.19, "lengths_Å": {"Si159–Ge11": 2.38, "Cl160–Ga12": 2.19, "Si159–Cl160": 4.64}, "stiff_vibrations_per_cm": [2198, 2229], "bonded_neighbours_Å": {"Ge11": "Si159 2.38, Ge27 2.45, Ge23 2.45, Ga12 2.50", "Ga12": "Cl160 2.19, Ge11 2.50, Ge24 2.51, Ge28 2.54", "Si159": "H163 1.48, H162 1.49, Cl161 2.08, Ge11 2.38", "Cl160": "Ga12 2.19"}, "loewdin_charges_e": {"Ge11": -0.11, "Ga12": 0.2, "Si159": 0.65, "Cl160": -0.29, "mean of all atoms": 0.03}, "moments_muB": {"cell": 1.0, "Ge28": 0.13}, "gap_eV": {"r²SCAN+rVV10": 0.15, "HSE06-D3(BJ)": 0.35}, "dipole_e_Å": -0.22}]}, "structures": {"about": "Positions in Å of the reacting groups and the atoms that hold them, with the vacuum along +z. The slab is periodic in its plane, so two bonded atoms may be printed a cell apart. The minima and saddles are r²SCAN+rVV10's.", "the path's start": "Ge11 8.67 8.00 15.41; Ga12 11.16 8.00 15.10; Ge23 8.09 6.01 14.10; Ge24 11.94 5.95 14.12; Ge27 8.09 9.99 14.09; Ge28 11.94 10.06 14.11; Si159 10.58 7.93 18.85; Cl160 12.27 8.09 17.66; Cl161 9.74 6.10 18.59; H162 11.04 8.06 20.24; H163 9.64 8.99 18.43", "the saddle": "Ge11 8.78 8.00 15.25; Ga12 11.28 7.99 15.16; Ge23 8.09 5.99 14.07; Ge24 11.94 5.93 14.10; Ge27 8.07 10.02 14.08; Ge28 11.94 10.06 14.13; Si159 9.08 8.35 17.97; Cl160 11.23 7.84 17.64; Cl161 7.28 7.26 17.93; H162 9.32 8.25 19.42; H163 8.92 9.79 17.63", "the path's end": "Ge11 8.68 8.01 15.42; Ga12 11.18 8.00 15.47; Ge23 8.11 6.04 14.08; Ge24 11.90 6.04 14.08; Ge27 8.11 9.99 14.08; Ge28 11.90 9.99 14.07; Si159 7.39 8.06 17.41; Cl160 12.03 8.04 17.49; Cl161 6.15 9.73 17.38; H162 6.50 6.87 17.52; H163 8.21 8.17 18.64"}, "run_times": ["relaxations with the learned potential PET-MAD and D3(BJ) (158 atoms): 37 s on 8 vCPUs (Intel Xeon).", "search for the step's paths with the learned potential PET-MAD and D3(BJ) (163 atoms): 5,210 s on 16 vCPUs (AMD EPYC).", "r²SCAN+rVV10 relaxation in our DFT code, with the learned potential PET-MAD choosing the steps, 5 runs (158 to 163 atoms): 741 to 2,207 s each on 16 vCPUs (AMD EPYC, Intel Xeon).", "r²SCAN+rVV10 single point in our DFT code, with a search for lower electronic states, 8 runs (158 to 163 atoms): 469 to 1,317 s each on 16 vCPUs (AMD EPYC, Intel Xeon).", "r²SCAN+rVV10 relaxation of a molecule in our DFT code, with the learned potential PET-MAD choosing the steps (5 atoms): 17 s on 8 vCPUs (AMD EPYC).", "r²SCAN+rVV10 single point of a molecule in our DFT code, with a search for lower electronic states (5 atoms): 21 s on 8 vCPUs (AMD EPYC).", "r²SCAN+rVV10 search for saddles and their ends in our DFT code, with the learned potential PET-MAD choosing the steps (163 atoms): 7,548 s on 16 vCPUs (AMD EPYC).", "rev-vdW-DF2 single point of a molecule in our DFT code, with a search for lower electronic states (5 atoms): 11 s on 8 vCPUs (AMD EPYC).", "RPBE single point of a molecule in our DFT code, with a search for lower electronic states (5 atoms): 7 s on 8 vCPUs (AMD EPYC).", "HSE06-D3(BJ) single point of a molecule in our DFT code, with a search for lower electronic states (5 atoms): 16 s on 8 vCPUs (AMD EPYC).", "rev-vdW-DF2 single point in our DFT code, with a search for lower electronic states (158 atoms): 336 s on 16 vCPUs (AMD EPYC).", "RPBE single point in our DFT code, with a search for lower electronic states (158 atoms): 358 s on 16 vCPUs (AMD EPYC).", "HSE06-D3(BJ) single point in our DFT code, with a search for lower electronic states (158 atoms): 43 s on one H100.", "rev-vdW-DF2 single points on 3 structures in our DFT code, with a search for lower electronic states (163 atoms): 1,350 s on 16 vCPUs (AMD EPYC).", "RPBE single points on 3 structures in our DFT code, with a search for lower electronic states (163 atoms): 1,827 s on 16 vCPUs (AMD EPYC 9755).", "HSE06-D3(BJ) single points on 3 structures in our DFT code, with a search for lower electronic states (163 atoms): 124 s on one H100.", "r²SCAN+rVV10 force constants by finite differences in our DFT code, 4 runs (158 to 163 atoms): 4,774 to 6,126 s each on 16 vCPUs (AMD EPYC, Intel Xeon, Intel Xeon Platinum 8488C).", "r²SCAN+rVV10 force constants by finite differences in our DFT code (5 atoms): 58 s on 8 vCPUs (AMD EPYC).", "single points of a molecule or a capped cluster in HSE06-D3(BJ), ωB97M-V, r²SCAN+rVV10, in a triple-zeta basis, in our DFT code, 2 runs (5 to 21 atoms): 3 to 73 s each on 8 vCPUs (AMD EPYC).", "single points of a molecule or a capped cluster in HSE06-D3(BJ), ωB97M-V, r²SCAN+rVV10, in a triple-zeta basis, in our DFT code, 2 runs (26 atoms): 53 to 67 s each on 16 vCPUs (AMD EPYC)."]}